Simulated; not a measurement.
{"formula": "NbCoNiB2", "space_group": "I-4m2", "property": "Bader charges", "method": {"name": "r²SCAN, with Bader's analysis of the density", "program": "our DFT code", "known_error": "In our tests on over 100 crystals, our DFT code's and VASP's mean charges of an element differed by 0.01 e in the median, and by about 0.3 e at most, in perchlorates, where our DFT code's match a calculation with all the electrons."}, "notes": ["A Bader charge is not an oxidation state: in a salt it's usually smaller, and in an alloy it also counts how the atoms share the space.", "Our own script averages the atoms' charges, and gives any maximum of the density on a bond between two like atoms of a non-metal or metalloid to those atoms.", "Electrons between the atoms, as in an electride, count as an atom's unless the density has a maximum there.", "The remaining notes are on the crystal's structure and ground state.", "r²SCAN puts the magnetic metals Cr, Fe and Co too low in energy beside many of their compounds, so one that has been made can seem unstable, most of all where that element is among its competing phases."], "values": {"mean_charges_e": {"Nb": 1.59, "Co": -0.13, "Ni": -0.19, "B": -0.63}, "mean_basin_volumes_Å3": {"Nb": 11.6, "Co": 9.8, "Ni": 9.8, "B": 8.3}}, "structure": {"cell": {"a": 3.333, "c": 8.621}, "sites": [["Nb", "2a", 0, 0, 0], ["Co", "2c", 0, 0.5, 0.25], ["Ni", "2d", 0, 0.5, 0.75], ["B", "4e", 0, 0, 0.3951]], "relaxed_in": "r²SCAN", "starting_structure": "a calculated one from the Open Quantum Materials Database"}, "ground_state": {"method": "r²SCAN", "program": "our DFT code", "energy_above_hull_meV_per_atom": 18, "magnetic_order": "none"}, "run_times": {"this_property": ["Our DFT code, r²SCAN single point with Bader charges (5 atoms, 1,944 k-points): 18 s on 4 vCPUs (AMD EPYC)."]}}